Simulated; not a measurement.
{"material": "amorphous Hf₀.₉Si₀.₁O₂ on monolayer MoSe₂", "family": "amorphous insulators on monolayer channels", "design": {"channel": "MoSe2", "host": "Hf", "guest": "Si", "share": 0.1, "nitrogen": 0}, "what": "one cell of amorphous Hf₀.₉Si₀.₁O₂", "formula": "Hf30O66Si3", "method": "Quenched from the melt with the learned potential PET-MAD, which also gave the vibrations, and relaxed with its cell in r²SCAN (our DFT code). The gap with vibrations is from one snapshot, so its difference from the gap at rest is noisy. A gap is at Γ. It passes over one filled level for every 20 anions, and up to as many empty ones that are spread over fewer than ten atoms. The optical permittivity is from r²SCAN in VASP.", "check_against_measurements": {"summary": "This method failed its check, against 20 barriers for holes by photoemission on MoS₂ and WS₂ of one or more layers. A change of insulator was 1.31 eV off (root mean square), where 0.5 was allowed and predicting no change gives 1.28. The values were 1.0 eV off, and the worst, one each of TiO₂ and ZnO, 2.5 eV. Three changes of channel on silica were 0.95 eV off, against 0.57. Six conduction edges by internal photoemission were from 0.4 eV too low to 1.4 eV too high. These figures are from before hydrogen was tethered to the anions in the melt. The channel's gap, which the barrier for electrons subtracts, is unchecked, as are the density, the permittivity and the bonds.", "properties": {}}, "caveats": ["By our own rule, a cell is partly crystallised if its cations' strongest Bragg peak is over half a perfect crystal's. Glassy ones have 0.15 to 0.4 of it, and some lie between.", "The hybrid's gaps of these glasses can miss those of real films by about 2 eV either way. Silica's is 9.9 eV against a measured 8.9 (Afanas'ev and Stesmans, 2000)."], "quench_ps": 13.8, "partly_crystallised": false, "density_g_cm3": 8.348, "optical_permittivity_zz": 3.948, "gap_ev": {"r2scan": 4.609, "hse06": 5.704, "dielectric_dependent_pbe0": 6.496, "dielectric_dependent_pbe0_with_vibrations": 6.187}, "cations": {"Hf": {"anions_around": 6.267, "median_bond_angstrom": 2.102}, "Si": {"anions_around": 4.0, "median_bond_angstrom": 1.627}}, "largest_force_left_ev_angstrom": 0.03, "structure_from_learned_potential": {"lattice_angstrom": [[10.911, 0.0, 0.0], [0.0, 10.911, 0.0], [0.0, 0.0, 10.911]], "sites_fractional": [["O", 0.0044, 0.3709, 0.5989], ["Hf", 0.0369, 0.9282, 0.9665], ["O", 0.7978, 0.6134, 0.0636], ["O", 0.0497, 0.4332, 0.3706], ["Hf", 0.7557, 0.6799, 0.531], ["Si", 0.9271, 0.6488, 0.1295], ["O", 0.0655, 0.0856, 0.8486], ["Hf", 0.2224, 0.6878, 0.8307], ["O", 0.892, 0.8128, 0.4932], ["O", 0.9061, 0.7052, 0.2634], ["Hf", 0.0664, 0.2602, 0.4651], ["O", 0.1131, 0.7185, 0.5116], ["O", 0.2091, 0.548, 0.9572], ["O", 0.1362, 0.0395, 0.0817], ["O", 0.9831, 0.3692, 0.8333], ["Hf", 0.757, 0.1716, 0.5655], ["Hf", 0.1961, 0.0759, 0.7157], ["Hf", 0.0172, 0.8154, 0.3561], ["O", 0.8404, 0.2047, 0.7296], ["Hf", 0.2882, 0.1614, 0.0134], ["O", 0.1174, 0.2795, 0.0214], ["O", 0.3335, 0.067, 0.8636], ["O", 0.3353, 0.3419, 0.9464], ["Hf", 0.0853, 0.3757, 0.1931], ["O", 0.1563, 0.1344, 0.5527], ["O", 0.1805, 0.9344, 0.3901], ["O", 0.4607, 0.2278, 0.7229], ["O", 0.681, 0.3741, 0.821], ["O", 0.6226, 0.8065, 0.4508], ["O", 0.7203, 0.3554, 0.5745], ["O", 0.9966, 0.2141, 0.2594], ["O", 0.4847, 0.2677, 0.309], ["Hf", 0.7333, 0.4629, 0.9743], ["O", 0.9668, 0.7578, 0.03], ["O", 0.6357, 0.6576, 0.8914], ["O", 0.7179, 0.8603, 0.9724], ["O", 0.0557, 0.6647, 0.7601], ["O", 0.4888, 0.4963, 0.3057], ["O", 0.9146, 0.1538, 0.4808], ["Si", 0.2731, 0.6735, 0.3019], ["Hf", 0.5431, 0.79, 0.0052], ["Hf", 0.9243, 0.2056, 0.8981], ["Hf", 0.4888, 0.0252, 0.7508], ["O", 0.5946, 0.7231, 0.1653], ["O", 0.6105, 0.0305, 0.5945], ["O", 0.1488, 0.7312, 0.2545], ["Hf", 0.5032, 0.1109, 0.2171], ["O", 0.0057, 0.522, 0.1275], ["Hf", 0.3531, 0.3685, 0.6601], ["Hf", 0.1033, 0.524, 0.5343], ["O", 0.3351, 0.7243, 0.6809], ["O", 0.2058, 0.24, 0.3212], ["O", 0.2099, 0.4994, 0.7068], ["O", 0.4625, 0.3861, 0.5124], ["O", 0.6062, 0.618, 0.6164], ["O", 0.8767, 0.0539, 0.0], ["O", 0.6869, 0.5689, 0.3904], ["Hf", 0.9797, 0.793, 0.6608], ["Hf", 0.5241, 0.2988, 0.8836], ["O", 0.7931, 0.7525, 0.701], ["O", 0.4788, 0.195, 0.0422], ["O", 0.2204, 0.2624, 0.7521], ["Hf", 0.6156, 0.3927, 0.4108], ["O", 0.529, 0.9596, 0.0752], ["O", 0.723, 0.2456, 0.3768], ["O", 0.9325, 0.8746, 0.8229], ["O", 0.2675, 0.4206, 0.18], ["Hf", 0.8503, 0.4207, 0.6992], ["Si", 0.6165, 0.9565, 0.4572], ["O", 0.5112, 0.0006, 0.3658], ["O", 0.3656, 0.6499, 0.187], ["O", 0.5489, 0.4451, 0.0198], ["O", 0.3239, 0.087, 0.1851], ["O", 0.5153, 0.8565, 0.8118], ["Hf", 0.506, 0.6554, 0.7554], ["O", 0.7498, 0.0118, 0.424], ["Hf", 0.8396, 0.1167, 0.2977], ["O", 0.8377, 0.5462, 0.8375], ["Hf", 0.5375, 0.6738, 0.3212], ["O", 0.8186, 0.307, 0.0174], ["O", 0.9028, 0.5704, 0.5769], ["O", 0.3674, 0.7563, 0.3927], ["O", 0.3517, 0.9841, 0.6286], ["O", 0.2532, 0.5554, 0.3922], ["Hf", 0.3737, 0.5142, 0.0496], ["Hf", 0.3377, 0.3816, 0.3569], ["Hf", 0.8195, 0.7274, 0.8857], ["Hf", 0.6906, 0.036, 0.0076], ["O", 0.1846, 0.8439, 0.906], ["Hf", 0.2664, 0.8451, 0.5395], ["O", 0.4496, 0.4768, 0.7759], ["O", 0.1262, 0.9083, 0.6524], ["O", 0.6178, 0.1175, 0.8609], ["O", 0.4025, 0.673, 0.9387], ["O", 0.9723, 0.9768, 0.2736], ["Hf", 0.1586, 0.3944, 0.8646], ["O", 0.6964, 0.1017, 0.1804], ["Hf", 0.1499, 0.0669, 0.2624], ["O", 0.2289, 0.3695, 0.515]]}, "structure_after_r2scan": {"lattice_angstrom": [[10.934, 0.191, 0.037], [0.191, 10.868, 0.011], [0.037, 0.011, 10.876]], "sites_fractional": [["O", 0.0063, 0.3679, 0.6023], ["Hf", 0.034, 0.9304, 0.9703], ["O", 0.8057, 0.6118, 0.0615], ["O", 0.0488, 0.4332, 0.3739], ["Hf", 0.7595, 0.683, 0.5297], ["Si", 0.93, 0.6514, 0.1305], ["O", 0.0583, 0.0907, 0.8525], ["Hf", 0.2189, 0.6857, 0.8281], ["O", 0.8907, 0.8185, 0.4947], ["O", 0.9062, 0.7097, 0.2646], ["Hf", 0.0668, 0.2571, 0.468], ["O", 0.1112, 0.7206, 0.5169], ["O", 0.2062, 0.5485, 0.9562], ["O", 0.1417, 0.0377, 0.078], ["O", 0.9781, 0.3575, 0.8357], ["Hf", 0.7587, 0.1689, 0.5559], ["Hf", 0.1947, 0.0747, 0.7238], ["Hf", 0.0153, 0.8203, 0.3561], ["O", 0.839, 0.196, 0.7182], ["Hf", 0.292, 0.1629, 0.0128], ["O", 0.1309, 0.2833, 0.0288], ["O", 0.3364, 0.0641, 0.8632], ["O", 0.3382, 0.3435, 0.9422], ["Hf", 0.0911, 0.3756, 0.1963], ["O", 0.159, 0.1347, 0.56], ["O", 0.1754, 0.9374, 0.3912], ["O", 0.4615, 0.225, 0.7251], ["O", 0.6888, 0.3659, 0.824], ["O", 0.6254, 0.8089, 0.4478], ["O", 0.7199, 0.3544, 0.5737], ["O", 0.0004, 0.2143, 0.2546], ["O", 0.4886, 0.2688, 0.3107], ["Hf", 0.7297, 0.4678, 0.9743], ["O", 0.9681, 0.76, 0.0312], ["O", 0.637, 0.6517, 0.892], ["O", 0.7155, 0.8524, 0.9727], ["O", 0.0447, 0.6717, 0.7704], ["O", 0.4868, 0.5002, 0.3151], ["O", 0.9179, 0.149, 0.4717], ["Si", 0.2736, 0.6732, 0.3017], ["Hf", 0.54, 0.7855, 0.0042], ["Hf", 0.9038, 0.2009, 0.8915], ["Hf", 0.4904, 0.0232, 0.7476], ["O", 0.5944, 0.7144, 0.1625], ["O", 0.6131, 0.0298, 0.5913], ["O", 0.1489, 0.7354, 0.2555], ["Hf", 0.5024, 0.1123, 0.2185], ["O", 0.0152, 0.5264, 0.1302], ["Hf", 0.3517, 0.3682, 0.6641], ["Hf", 0.1004, 0.5241, 0.5327], ["O", 0.3347, 0.7222, 0.6798], ["O", 0.2061, 0.2411, 0.3239], ["O", 0.2042, 0.5019, 0.7106], ["O", 0.4624, 0.3832, 0.5168], ["O", 0.615, 0.6177, 0.6189], ["O", 0.8709, 0.0539, 0.0066], ["O", 0.6885, 0.5702, 0.3909], ["Hf", 0.9783, 0.8028, 0.663], ["Hf", 0.5281, 0.297, 0.8832], ["O", 0.7947, 0.7562, 0.7006], ["O", 0.4819, 0.1928, 0.0403], ["O", 0.2194, 0.2617, 0.7572], ["Hf", 0.6164, 0.397, 0.4141], ["O", 0.5261, 0.955, 0.0781], ["O", 0.7302, 0.2544, 0.3688], ["O", 0.9269, 0.8836, 0.8256], ["O", 0.2726, 0.4204, 0.1829], ["Hf", 0.849, 0.4185, 0.6961], ["Si", 0.6186, 0.9593, 0.4532], ["O", 0.5076, 0.0022, 0.367], ["O", 0.3645, 0.6491, 0.1848], ["O", 0.5472, 0.4439, 0.0184], ["O", 0.3243, 0.0915, 0.185], ["O", 0.5159, 0.8533, 0.8104], ["Hf", 0.5072, 0.6538, 0.7551], ["O", 0.7478, 0.0173, 0.4137], ["Hf", 0.8415, 0.1213, 0.2855], ["O", 0.8363, 0.5432, 0.8326], ["Hf", 0.5387, 0.6746, 0.3215], ["O", 0.8186, 0.312, 0.0242], ["O", 0.9043, 0.5684, 0.5745], ["O", 0.3653, 0.7545, 0.3929], ["O", 0.3527, 0.9807, 0.6298], ["O", 0.2502, 0.556, 0.3928], ["Hf", 0.3699, 0.5132, 0.0467], ["Hf", 0.339, 0.3803, 0.3613], ["Hf", 0.8258, 0.7256, 0.8832], ["Hf", 0.6854, 0.0273, 0.0095], ["O", 0.181, 0.8467, 0.8995], ["Hf", 0.2643, 0.8467, 0.5405], ["O", 0.4522, 0.4763, 0.7732], ["O", 0.125, 0.9124, 0.6544], ["O", 0.6223, 0.1117, 0.8595], ["O", 0.3997, 0.673, 0.9364], ["O", 0.9731, 0.9773, 0.2632], ["Hf", 0.151, 0.3926, 0.8683], ["O", 0.6915, 0.0998, 0.1797], ["Hf", 0.1502, 0.0684, 0.2581], ["O", 0.2297, 0.3681, 0.5185]]}, "run_times": ["r²SCAN and HSE06 on the channel in our DFT code, 2 runs (3 to 12 atoms): 10 to 58 s each on 16 vCPUs (AMD EPYC).", "melt, quench and vibrations of the glass with PET-MAD, 6 runs (99 atoms): 1,576 to 2,757 s each on 4 vCPUs (AMD EPYC).", "r²SCAN relaxation of the glass in our DFT code, 6 runs (99 atoms): 158 to 299 s each on 16 vCPUs (AMD EPYC, Intel Xeon).", "levels of the glass in our DFT code, once with HSE06 and twice with dielectric-dependent PBE0, 6 runs (99 atoms): 419 to 753 s each on 16 vCPUs (AMD EPYC, Intel Xeon).", "melt and quench of the film with PET-MAD, 16 runs (132 atoms): 830 to 1,833 s each on 4 vCPUs (AMD EPYC, Intel Xeon).", "relaxation of the sheet on the film with PET-MAD and D3, 16 runs (168 atoms): 547 to 897 s each on 4 vCPUs (AMD EPYC).", "r²SCAN+rVV10 relaxation of the stack in our DFT code, 16 runs (168 atoms): 97 to 411 s each on 16 vCPUs (AMD EPYC, Intel Xeon)."]}